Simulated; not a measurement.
{"formula": "ZrRhCu4", "space_group": "F-43m", "property": "electric field gradients and quadrupole couplings", "method": {"name": "r²SCAN", "program": "dft", "known_error": "In our tests on 74 crystals, 83 quadrupole couplings of various elements lay typically 10% from the measured ones, and within 25% four times in five, though small ones can be far off."}, "notes": ["The gradients are for atoms at rest. Vzz is the tensor's principal value of largest size. A coupling is the size of eQVzz/h, for the isotope's tabulated quadrupole moment Q (Stone, IAEA, INDC(NDS)-0833, 2021)."], "structure": {"cell": {"a": 6.825}, "sites": [["Zr", "4a", 0, 0, 0], ["Rh", "4c", 0.25, 0.25, 0.25], ["Cu", "16e", 0.6244, 0.6244, 0.6244]], "relaxed_in": "r²SCAN", "starting_structure": "a calculated one from the Alexandria database"}, "values": {"sites": {"Zr": {"Vzz_1e21_V_per_m2": 0.0}, "Rh": {"Vzz_1e21_V_per_m2": 0.0}, "Cu": {"Vzz_1e21_V_per_m2": -0.8, "asymmetry": 0.0, "Vzz_axis": "along ⟨111⟩", "isotope": "63Cu", "quadrupole_coupling_size_MHz": 4.24, "highest_NQR_line_MHz": 2.12}}}, "ground_state": {"method": "r²SCAN", "program": "dft", "energy_above_hull_meV_per_atom": 0, "magnetic_order": "none"}, "notes_on_the_results": {"notes": ["Among the atoms of Cu, Vzz lies along 4 different directions.", "By Löwdin's projections, Cu's d orbitals hold 9.72 electrons, and dxy + dx²−y² − (dxz + dyz)/2 − dz² is 0.00, with z along the axis of Vzz. These counts move charge from anions to cations, so they compare only between sites with like neighbours, and to about 0.03 electron. A positive imbalance makes Vzz more positive, but uneven p orbitals, which aren't counted, often outweigh it."]}, "run_times": {"this_property": ["r²SCAN single point with electric field gradients, 2 runs (6 atoms): 15 s (13×13×13 k-mesh) and 24 s (17×17×17 k-mesh) on 4 vCPUs (AMD EPYC).", "r²SCAN single point (6 atoms, 10×10×10 k-mesh): 11 s on 4 vCPUs (AMD EPYC).", "Together these used 3.3 vCPU-minutes."]}}